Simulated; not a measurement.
{"material": "amorphous SiO₂/largely crystalline HfO₂ with an oxide layer of 75% Pr and 25% Gd", "family": "dipole layers between amorphous silica and largely crystalline hafnia", "design": {"dopant": "Pr", "codopant": "Gd", "share": 25}, "added_cations_1e14_per_cm2": {"Gd": 1.81, "Pr": 5.44}, "method": "Learned potentials made this structure. NEP89 quenched the two films, and PET-MAD relaxed them, and then, with every mass set to 25 u, melted the middle of the stack at 5000 K, held it at 3200 K for 4.5 ps, cooled it to 1400 K in 9 ps and then to 100 K, and relaxed it. r²SCAN in VASP at 420 eV (PAW, Γ point, dipole correction) then relaxed it for up to 12 steps, towards 0.12 eV/Å. Atoms tagged 0 stayed where the potentials put them, and those tagged 2 moved as one body. A threshold shift is the vacuum step of a blank, which is the same stack with a layer of HfO₂, less this stack's. The learned potential is poor for open 4f shells, so it melted Y in place of Gd, and only the DFT relaxation tells the two apart. There Gd is trivalent, with its 4f electrons held in the core, so their levels are left out of the gap. The learned potential is poor for open 4f shells, so it melted La in place of Pr, and only the DFT relaxation tells the two apart. There Pr is trivalent, with its 4f electrons held in the core, so their levels are left out of the gap. Our DFT code has no PAW file of Eu, Gd or Yb with 4f in the core, so VASP calculated these cells. The undoped ones are our DFT code's.", "check_against_measurements": "This method missed its check: for six elements, differences between mean shifts were 0.32 V off, where 0.25 was allowed and predicting no change gives 0.44. That supports a large change's direction, and not its size. The other quantities are unchecked. Measured with Gd alone, in other stacks: about −0.35 V from a cap of unknown dose, though +0.11 V without the gate's silicon overlayer (Caraveo-Frescas et al., Applied Physics Letters, 2012). No measured shift was compared for Pr.", "limits": "There is no silicon channel, gate metal or fixed charge, and the layer was put at the interface by hand. The potentials have no explicit long-range electrostatics. PET-MAD's energies favour large dipoles more than r²SCAN's do, so it probably exaggerates differences between layers. The slab's free faces can set its gap. The melt's height is fixed by an assumed volume for each oxide, which the added thickness mostly repeats.", "note": "This is one small glass. Its step scatters from glass to glass by 0.6 to 1.2 V, depending on the layer, so only the mean of many is a prediction. A state's shares are of its weight inside VASP's PAW spheres, and another division would give other shares.", "caution": "Some of these results are doubtful; see the notes after them.", "zero_of_the_shifts": "The blank only adds HfO₂ to HfO₂, which should shift nothing, yet its vacuum step lies 0.26 ± 0.05 V from that of the stack with no layer, for an unknown cause. So the zero of these shifts is unsure by about that much, and those from the blank were mostly more negative than the measured ones.", "threshold_shift_of_all_cells_V": {"mean": -0.551, "standard_error": 0.065, "cells": 128, "mean_from_the_stack_with_no_layer": -0.287}, "r2SCAN": {"vacuum_step_hafnia_less_silica_eV": -1.579, "slab_gap_eV": 3.638, "highest_filled_state_shares": {"Si": 0.0, "O": 0.94, "Hf": 0.0, "Pr": 0.05, "Gd": 0.0}, "lowest_empty_state_shares": {"Si": 0.0, "O": 0.16, "Hf": 0.79, "Pr": 0.05, "Gd": 0.0}, "threshold_shift_V": 0.07, "largest_force_left_eV_per_angstrom": 0.146, "dopants": {"Gd": {"effective_coordination_number": 5.67, "oxygen_bond_angstrom": 2.294, "share_of_its_oxygens_on_Si": 0.73, "share_of_its_oxygens_on_Hf": 0.36}, "Pr": {"effective_coordination_number": 5.74, "oxygen_bond_angstrom": 2.427, "share_of_its_oxygens_on_Si": 0.56, "share_of_its_oxygens_on_Hf": 0.63}}, "Si_O_Si_bridges": 35, "oxygens_on_one_Si": 25, "O_O_bonds": 0}, "structure_from_the_learned_potentials": {"cell_angstrom": [10.5, 10.5, 30.0], "elements": "Si O O O O O O Si O Si O O Si O Si Si O O O O O O O Si O Si Si Si O Si O O Si O Si O O O Si Si O O O O O O Si Si O O O O O O Si Si O O O O O Si Si O O O O Si O Si O Si O Hf Hf O Hf Hf Hf O O Hf Hf O O Hf Hf O Hf O O O O O O O Hf O Hf Hf O O O Hf O O O O O O Hf O O Hf O O O Hf O O O Hf O O O Hf O Hf O O O O O O O Hf Hf O Hf Hf O O O O O O Pr O Pr Pr O O O O Pr Pr O O O Pr Gd O Gd O", "tags": "00010101010100010110011010101001110000010110100111100011001011001011111012222121222122121121212221111221221122111111122222211221112121211221211111111111111111111111", "positions_angstrom": [[4.192, 7.309, 6.528], [10.113, 2.678, 7.204], [5.676, 0.878, 5.406], [3.512, 3.282, 10.506], [7.445, 2.252, 6.912], [5.902, 3.75, 11.118], [2.158, 2.069, 6.682], [5.273, 8.493, 12.367], [2.629, 6.923, 6.3], [2.056, 2.553, 14.192], [1.363, 6.406, 8.629], [3.993, 5.006, 12.392], [7.486, 5.762, 8.862], [6.693, 7.176, 8.749], [5.198, 10.013, 6.225], [8.599, 0.297, 10.032], [8.448, 8.192, 6.662], [0.819, 1.524, 13.982], [8.774, 0.523, 13.665], [10.499, 6.681, 6.261], [5.989, 3.708, 5.538], [3.938, 9.308, 12.735], [1.554, 8.951, 9.99], [3.377, 1.341, 7.478], [7.795, 9.415, 20.941], [1.363, 6.176, 7.001], [9.147, 6.992, 14.982], [5.959, 2.256, 6.288], [9.158, 8.55, 14.6], [1.162, 3.162, 7.364], [6.44, 9.789, 7.246], [8.701, 3.156, 11.403], [1.522, 7.348, 9.948], [10.061, 10.469, 10.555], [8.837, 1.728, 7.509], [5.156, 6.067, 6.169], [8.263, 9.516, 9.064], [6.666, 4.734, 7.908], [5.213, 7.354, 9.366], [2.374, 8.382, 15.853], [4.788, 8.552, 5.622], [6.303, 1.444, 13.499], [4.647, 5.833, 9.888], [4.737, 2.256, 7.388], [7.586, 0.517, 11.246], [1.644, 3.34, 8.92], [6.424, 5.077, 6.314], [7.355, 0.38, 12.855], [9.967, 5.97, 14.014], [5.377, 5.122, 15.686], [0.979, 9.635, 12.536], [8.926, 6.031, 8.179], [8.643, 1.626, 9.116], [3.774, 10.405, 6.894], [5.827, 0.049, 16.968], [7.48, 4.175, 11.426], [4.245, 7.67, 8.126], [7.83, 5.786, 5.814], [5.266, 8.244, 10.713], [1.404, 4.589, 6.678], [1.52, 3.929, 13.518], [1.044, 10.237, 11.071], [8.938, 6.659, 6.668], [8.978, 0.225, 6.896], [1.156, 8.239, 14.824], [2.813, 1.052, 8.976], [1.602, 6.556, 11.263], [2.385, 2.28, 9.953], [1.697, 1.27, 11.053], [4.455, 4.559, 10.921], [7.723, 5.391, 10.38], [8.029, 9.513, 7.454], [7.295, 0.724, 16.864], [9.542, 1.501, 24.167], [4.294, 9.335, 23.066], [0.796, 7.896, 24.591], [6.043, 1.5, 24.168], [0.809, 6.072, 17.54], [9.542, 6.751, 24.166], [4.114, 4.238, 20.954], [2.544, 8.218, 22.774], [7.792, 9.338, 23.07], [2.544, 6.747, 24.163], [5.647, 7.269, 17.496], [0.79, 5.455, 24.533], [0.793, 4.084, 23.065], [9.577, 3.328, 19.988], [7.788, 5.457, 24.54], [2.504, 5.522, 20.461], [4.517, 1.57, 20.564], [7.794, 2.65, 24.593], [5.818, 9.98, 18.544], [6.044, 2.97, 22.778], [0.618, 9.447, 21.04], [7.795, 7.899, 24.594], [4.293, 7.896, 24.592], [7.792, 4.087, 23.068], [1.784, 5.418, 16.063], [8.979, 1.581, 16.552], [6.06, 0.414, 20.48], [9.86, 9.527, 18.827], [2.544, 2.968, 22.773], [4.291, 2.646, 24.592], [2.548, 1.513, 20.336], [7.788, 0.208, 24.542], [9.531, 0.248, 22.582], [2.307, 2.75, 15.817], [2.245, 5.049, 18.594], [0.796, 2.646, 24.591], [2.539, 0.243, 22.581], [1.156, 8.912, 19.205], [7.891, 4.32, 20.873], [4.806, 9.296, 20.822], [5.918, 5.0, 20.324], [3.538, 7.371, 15.409], [7.94, 1.535, 20.289], [9.351, 2.611, 18.154], [0.794, 9.334, 23.065], [9.542, 8.222, 22.778], [6.039, 0.247, 22.582], [0.79, 0.205, 24.535], [4.293, 4.085, 23.065], [2.54, 5.493, 22.58], [5.955, 4.309, 18.522], [9.672, 5.146, 18.839], [6.044, 6.748, 24.167], [6.037, 5.496, 22.58], [5.494, 7.983, 19.317], [1.774, 7.995, 17.386], [0.318, 1.689, 20.39], [4.294, 0.205, 24.538], [4.659, 1.147, 16.659], [6.044, 8.221, 22.778], [4.259, 6.559, 19.98], [9.531, 5.497, 22.581], [5.606, 7.234, 15.423], [9.396, 0.148, 20.468], [9.543, 2.972, 22.778], [2.544, 1.498, 24.165], [0.012, 10.004, 14.268], [4.293, 5.454, 24.536], [3.536, 2.097, 13.694], [6.944, 6.764, 19.939], [0.788, 4.292, 20.929], [6.518, 9.466, 12.906], [8.508, 3.228, 15.565], [7.692, 4.978, 17.018], [9.627, 6.614, 16.557], [9.182, 6.73, 20.566], [1.965, 6.2, 13.613], [5.427, 7.233, 13.364], [2.838, 9.915, 15.752], [1.066, 6.996, 19.843], [0.08, 0.41, 16.228], [5.45, 3.736, 13.744], [9.622, 3.529, 13.451], [7.561, 6.586, 15.248], [2.437, 10.418, 19.112], [5.69, 9.389, 15.805], [3.733, 4.146, 17.165], [2.242, 1.014, 17.072], [2.63, 2.482, 18.695], [4.503, 0.189, 14.247], [7.422, 4.617, 12.988]]}, "structure_after_r2SCAN": {"cell_angstrom": [10.5, 10.5, 30.0], "elements": "Si O O O O O O Si O Si O O Si O Si Si O O O O O O O Si O Si Si Si O Si O O Si O Si O O O Si Si O O O O O O Si Si O O O O O O Si Si O O O O O Si Si O O O O Si O Si O Si O Hf Hf O Hf Hf Hf O O Hf Hf O O Hf Hf O Hf O O O O O O O Hf O Hf Hf O O O Hf O O O O O O Hf O O Hf O O O Hf O O O Hf O O O Hf O Hf O O O O O O O Hf Hf O Hf Hf O O O O O O Pr O Pr Pr O O O O Pr Pr O O O Pr Gd O Gd O", "tags": "00010101010100010110011010101001110000010110100111100011001011001011111012222121222122121121212221111221221122111111122222211221112121211221211111111111111111111111", "positions_angstrom": [[4.192, 7.309, 6.528], [10.113, 2.678, 7.204], [5.676, 0.878, 5.406], [3.561, 3.275, 10.446], [7.445, 2.252, 6.912], [5.94, 3.753, 11.077], [2.158, 2.069, 6.682], [5.306, 8.38, 12.352], [2.629, 6.923, 6.3], [2.082, 2.324, 14.062], [1.363, 6.406, 8.629], [3.998, 4.96, 12.363], [7.486, 5.762, 8.862], [6.693, 7.176, 8.749], [5.198, 10.013, 6.225], [8.719, 0.279, 10.0], [8.448, 8.192, 6.662], [0.821, 1.305, 13.942], [8.744, 0.376, 13.926], [10.499, 6.681, 6.261], [5.989, 3.708, 5.538], [3.918, 9.063, 12.78], [1.715, 8.914, 9.961], [3.377, 1.341, 7.478], [7.836, 8.996, 20.74], [1.363, 6.176, 7.001], [9.209, 6.744, 14.895], [5.959, 2.256, 6.288], [9.214, 8.277, 14.413], [1.162, 3.162, 7.364], [6.44, 9.789, 7.246], [8.764, 3.155, 11.319], [1.573, 7.321, 9.95], [10.265, 10.498, 10.21], [8.837, 1.728, 7.509], [5.156, 6.067, 6.169], [8.263, 9.516, 9.064], [6.666, 4.734, 7.908], [5.213, 7.354, 9.366], [2.457, 8.111, 15.717], [4.788, 8.552, 5.622], [6.392, 1.41, 13.49], [4.647, 5.838, 9.881], [4.737, 2.256, 7.388], [7.917, 0.407, 11.378], [1.644, 3.34, 8.92], [6.424, 5.077, 6.314], [7.434, 0.299, 12.924], [10.016, 5.711, 13.929], [5.429, 4.845, 15.565], [0.88, 9.57, 12.376], [8.926, 6.031, 8.179], [8.643, 1.626, 9.116], [3.774, 10.405, 6.894], [5.879, -0.227, 16.893], [7.534, 4.16, 11.403], [4.245, 7.67, 8.126], [7.83, 5.786, 5.814], [5.29, 8.249, 10.7], [1.404, 4.589, 6.678], [1.521, 3.688, 13.387], [1.136, 10.217, 10.953], [8.938, 6.659, 6.668], [8.978, 0.225, 6.896], [1.251, 8.038, 14.655], [2.813, 1.052, 8.976], [1.585, 6.531, 11.266], [2.403, 2.286, 9.952], [1.772, 1.26, 11.077], [4.485, 4.547, 10.884], [7.725, 5.414, 10.389], [8.029, 9.513, 7.454], [7.348, 0.445, 16.802], [9.586, 1.058, 23.962], [4.338, 8.891, 22.861], [0.839, 7.452, 24.385], [6.087, 1.056, 23.962], [0.919, 5.681, 17.37], [9.586, 6.307, 23.961], [4.186, 3.843, 20.766], [2.588, 7.774, 22.568], [7.836, 8.894, 22.864], [2.587, 6.304, 23.958], [5.698, 6.961, 17.384], [0.834, 5.011, 24.327], [0.837, 3.64, 22.859], [9.655, 2.856, 19.769], [7.832, 5.014, 24.334], [2.604, 5.12, 20.262], [4.562, 1.172, 20.461], [7.838, 2.206, 24.388], [5.857, 9.631, 18.43], [6.087, 2.526, 22.573], [0.612, 8.955, 20.854], [7.838, 7.455, 24.388], [4.336, 7.452, 24.387], [7.835, 3.644, 22.862], [1.871, 5.098, 15.875], [9.002, 1.241, 16.296], [6.107, 0.05, 20.319], [9.964, 9.162, 18.616], [2.587, 2.524, 22.567], [4.335, 2.203, 24.386], [2.592, 1.131, 20.238], [7.832, -0.236, 24.337], [9.575, -0.196, 22.377], [2.409, 2.453, 15.686], [2.411, 4.701, 18.396], [0.839, 2.202, 24.386], [2.582, -0.2, 22.376], [1.228, 8.517, 19.026], [7.955, 3.898, 20.674], [4.844, 8.898, 20.667], [5.994, 4.62, 20.153], [3.603, 7.097, 15.216], [7.988, 1.117, 20.122], [9.618, 1.992, 18.005], [0.837, 8.89, 22.86], [9.586, 7.778, 22.573], [6.082, -0.197, 22.376], [0.834, -0.239, 24.329], [4.337, 3.641, 22.86], [2.584, 5.05, 22.375], [6.011, 3.928, 18.358], [9.731, 4.664, 18.599], [6.087, 6.304, 23.961], [6.081, 5.053, 22.375], [5.619, 7.61, 19.217], [1.86, 7.625, 17.215], [0.377, 1.26, 20.319], [4.337, -0.239, 24.332], [4.746, 0.916, 16.592], [6.088, 7.777, 22.573], [4.376, 6.181, 19.869], [9.574, 5.054, 22.376], [5.657, 6.988, 15.325], [9.444, -0.282, 20.257], [9.586, 2.528, 22.573], [2.587, 1.054, 23.959], [0.06, 9.73, 14.172], [4.336, 5.01, 24.331], [3.563, 1.921, 13.517], [7.079, 6.331, 19.718], [0.832, 3.9, 20.728], [6.456, 9.483, 12.872], [8.623, 3.048, 15.566], [7.742, 4.767, 16.914], [9.74, 6.372, 16.453], [9.318, 6.208, 20.372], [2.007, 5.947, 13.525], [5.641, 7.11, 13.277], [2.936, 9.644, 15.74], [1.126, 6.567, 19.607], [0.098, 0.028, 16.089], [5.456, 3.584, 13.617], [9.655, 3.38, 13.41], [7.622, 6.377, 15.214], [2.448, 10.057, 19.012], [5.748, 9.116, 15.729], [3.902, 3.691, 17.044], [2.092, 0.734, 16.988], [2.673, 2.143, 18.634], [4.55, 0.046, 14.21], [7.462, 4.489, 12.991]]}, "notes_on_the_results": {"known_limit": "Where our DFT code holds a lanthanide's 4f shell in the core, it uses pslibrary's PAW files with an added f projector. That projector was set by agreement with VASP, so a repeat in VASP isn't wholly independent. "}, "run_times": ["melt and quench of 2 cells with the learned potential PET-MAD, 64 runs (164 atoms): 1,934 to 5,823 s each on 4 vCPUs (AMD EPYC, Intel Xeon).", "r²SCAN relaxation in VASP, 128 runs (164 atoms): 898 to 4,539 s each on 16 vCPUs (AMD EPYC, Intel Xeon).", "HSE06 single point in VASP, 4 runs (164 atoms): 1,324 to 2,390 s each on 16 vCPUs (AMD EPYC, Intel Xeon)."]}